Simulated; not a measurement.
{"series": "A free film of HfO2, 6 layers of cations thick, with 4 in each, at its crystal's own lattice, doped with 1 × (1 Ti for Hf) in the cell", "what_changes": "the phase and its face", "about": "These values are gathered from the members' own records, and the series may have further members that aren't given here. A pair of members is compared in the methods that have both. The methods disagree on it if two put it in opposite orders, each by more than any stated margin, and it's otherwise too close to tell if one is within that margin. Signs are counted likewise. A percentage is null where the mean size is within the margin. Agreement between methods doesn't show that they're right.", "quantities": [{"quantity": "the segregation energy from the middle to the top layer, in eV for each atom of the first-named dopant", "methods_and_checks": ["Single points, in VASP unless another code is named, on r²SCAN+rVV10 structures that the learned potential PET-MAD searched, at 0 K with static nuclei. One-shot HSE06 is HSE06's energy and levels on r²SCAN+rVV10's orbitals, without self-consistency. Each member is in the lowest form that was found to keep its phase and its dopants' depth, and their sites in those needn't be alike. r²SCAN+rVV10's segregation energies, against 4 estimated from annealed surfaces (Y in ZrO2 and Al2O3, Ca in MgO and Mg in Al2O3): 143% off on average (our mark is 50%), and 3 are too large in size; 4 of 4 have the right sign. This missed our marks. Their trends across dopants, and the solution energies, are unchecked. A search with twice the effort, from another seed, found a lower form, by over 0.05 eV a cell, in 3 of 35 of the dopants' depths that keep their phase. The largest gain was 1.05 eV a cell, or 70% of their mean solution energy."], "members": [{"member": "antipolar orthorhombic (Pbca), (001)", "note": "Its record lists doubts. Both faces are grooved, as each outer plane has only half of its cations, in ridges. The layers here are equal groups of cations in order of height, so the top one is the ridge and half of the plane under it, and the second has the rest of that plane and half of the next. The middle has that one's other half, so a dopant there can lie as near a face as one in the second layer. Depths count from halfway up the ridge.", "r²SCAN+rVV10": -1.098, "r²SCAN": -1.047, "PBEsol": -0.982, "LDA": -1.075, "one-shot HSE06": -1.067}, {"member": "monoclinic (P2₁/c), (-111)", "r²SCAN+rVV10": -0.275, "r²SCAN": -0.258, "PBEsol": -0.242, "LDA": -0.243, "one-shot HSE06": -0.274}, {"member": "monoclinic (P2₁/c), (001)", "note": "Its record lists doubts.", "r²SCAN+rVV10": -0.924, "r²SCAN": -0.918, "PBEsol": -0.984, "LDA": -1.023, "one-shot HSE06": -1.029}, {"member": "monoclinic (P2₁/c), (111)", "r²SCAN+rVV10": -0.301, "r²SCAN": -0.313, "PBEsol": -0.321, "LDA": -0.303, "one-shot HSE06": -0.383}, {"member": "polar orthorhombic (Pca2₁), (001), with 2 × (OH⁻ added on the polarisation's positive face and H⁺ added on its negative one)", "note": "Its top is the polarisation's negative face.", "r²SCAN+rVV10": -0.63, "r²SCAN": -0.63, "PBEsol": -0.598, "LDA": -0.593, "one-shot HSE06": -0.696}, {"member": "polar orthorhombic (Pca2₁), (010)", "r²SCAN+rVV10": -0.781, "r²SCAN": -0.75, "PBEsol": -0.748, "LDA": -0.751, "one-shot HSE06": -0.727}, {"member": "polar orthorhombic (Pca2₁), (100)", "note": "Its record lists doubts.", "r²SCAN+rVV10": -0.798, "r²SCAN": -0.742, "PBEsol": -0.916, "LDA": -1.053, "one-shot HSE06": -0.771}, {"member": "polar orthorhombic (Pca2₁), (111), with 1 × (OH⁻ added on the polarisation's positive face and H⁺ added on its negative one)", "note": "Its top is the polarisation's negative face.", "r²SCAN+rVV10": -0.293, "r²SCAN": -0.29, "PBEsol": -0.267, "LDA": -0.236, "one-shot HSE06": -0.284}, {"member": "tetragonal (P4₂/nmc), (101)", "note": "The film leaves its phase with the dopants in the top layer, so no value here counts from that. The undoped film may have such a lower form too, whether or not its own record has found one, so this doesn't show that the dopants cause it."}], "agreement": {"margin": 0.03, "all methods": {"on_each_member's_sign": {"agree": 8, "disagree": 0}, "on_each_pair's_order": {"agree": 21, "disagree": 0, "too_close_to_tell": 7}}, "r²SCAN against r²SCAN+rVV10": {"on_each_member's_sign": {"agree": 8, "disagree": 0}, "on_each_pair's_order": {"agree": 24, "disagree": 0, "too_close_to_tell": 4}, "mean_difference": 0.019, "mean_absolute_difference_as_percent_of_the_mean_size": 3.5, "mean_absolute_difference_in_changes_between_members_as_percent_of_their_mean_size": 7.8}, "PBEsol against r²SCAN+rVV10": {"on_each_member's_sign": {"agree": 8, "disagree": 0}, "on_each_pair's_order": {"agree": 23, "disagree": 0, "too_close_to_tell": 5}, "mean_difference": 0.00525, "mean_absolute_difference_as_percent_of_the_mean_size": 8.6, "mean_absolute_difference_in_changes_between_members_as_percent_of_their_mean_size": 21.5}, "LDA against r²SCAN+rVV10": {"on_each_member's_sign": {"agree": 8, "disagree": 0}, "on_each_pair's_order": {"agree": 22, "disagree": 0, "too_close_to_tell": 6}, "mean_difference": -0.0221, "mean_absolute_difference_as_percent_of_the_mean_size": 10.5, "mean_absolute_difference_in_changes_between_members_as_percent_of_their_mean_size": 28.2}, "one-shot HSE06 against r²SCAN+rVV10": {"on_each_member's_sign": {"agree": 8, "disagree": 0}, "on_each_pair's_order": {"agree": 24, "disagree": 0, "too_close_to_tell": 4}, "mean_difference": -0.0164, "mean_absolute_difference_as_percent_of_the_mean_size": 7.4, "mean_absolute_difference_in_changes_between_members_as_percent_of_their_mean_size": 18.6}}}, {"quantity": "the segregation energy from the middle to the second layer, in eV for each atom of the first-named dopant", "methods_and_checks": ["Single points, in VASP unless another code is named, on r²SCAN+rVV10 structures that the learned potential PET-MAD searched, at 0 K with static nuclei. One-shot HSE06 is HSE06's energy and levels on r²SCAN+rVV10's orbitals, without self-consistency. Each member is in the lowest form that was found to keep its phase and its dopants' depth, and their sites in those needn't be alike. r²SCAN+rVV10's segregation energies, against 4 estimated from annealed surfaces (Y in ZrO2 and Al2O3, Ca in MgO and Mg in Al2O3): 143% off on average (our mark is 50%), and 3 are too large in size; 4 of 4 have the right sign. This missed our marks. Their trends across dopants, and the solution energies, are unchecked. A search with twice the effort, from another seed, found a lower form, by over 0.05 eV a cell, in 3 of 35 of the dopants' depths that keep their phase. The largest gain was 1.05 eV a cell, or 70% of their mean solution energy."], "members": [{"member": "antipolar orthorhombic (Pbca), (001)", "note": "Its record lists doubts. Both faces are grooved, as each outer plane has only half of its cations, in ridges. The layers here are equal groups of cations in order of height, so the top one is the ridge and half of the plane under it, and the second has the rest of that plane and half of the next. The middle has that one's other half, so a dopant there can lie as near a face as one in the second layer. Depths count from halfway up the ridge.", "r²SCAN+rVV10": -0.256, "r²SCAN": -0.215, "PBEsol": -0.168, "LDA": -0.236, "one-shot HSE06": -0.338}, {"member": "monoclinic (P2₁/c), (-111)", "r²SCAN+rVV10": 0.008, "r²SCAN": 0.025, "PBEsol": 0.017, "LDA": -0.003, "one-shot HSE06": 0.035}, {"member": "monoclinic (P2₁/c), (001)", "note": "Its record lists doubts.", "r²SCAN+rVV10": -0.149, "r²SCAN": -0.153, "PBEsol": -0.138, "LDA": -0.133, "one-shot HSE06": -0.17}, {"member": "monoclinic (P2₁/c), (111)", "r²SCAN+rVV10": -0.133, "r²SCAN": -0.133, "PBEsol": -0.129, "LDA": -0.138, "one-shot HSE06": -0.146}, {"member": "polar orthorhombic (Pca2₁), (010)", "r²SCAN+rVV10": -0.461, "r²SCAN": -0.433, "PBEsol": -0.406, "LDA": -0.403, "one-shot HSE06": -0.4}, {"member": "polar orthorhombic (Pca2₁), (100)", "note": "Its record lists doubts.", "r²SCAN+rVV10": -0.129, "r²SCAN": -0.104, "PBEsol": -0.119, "LDA": -0.138, "one-shot HSE06": -0.073}, {"member": "tetragonal (P4₂/nmc), (101)", "note": "The film leaves its phase with the dopants in the top layer, so no value here counts from that. The undoped film may have such a lower form too, whether or not its own record has found one, so this doesn't show that the dopants cause it.", "r²SCAN+rVV10": -0.063, "r²SCAN": -0.085, "PBEsol": -0.083, "LDA": -0.093, "one-shot HSE06": -0.133}], "agreement": {"margin": 0.03, "all methods": {"on_each_member's_sign": {"agree": 6, "disagree": 0, "too_close_to_tell": 1}, "on_each_pair's_order": {"agree": 15, "disagree": 1, "too_close_to_tell": 5}}, "r²SCAN against r²SCAN+rVV10": {"on_each_member's_sign": {"agree": 6, "disagree": 0, "too_close_to_tell": 1}, "on_each_pair's_order": {"agree": 17, "disagree": 0, "too_close_to_tell": 4}, "mean_difference": 0.0121, "mean_absolute_difference_as_percent_of_the_mean_size": 11.4, "mean_absolute_difference_in_changes_between_members_as_percent_of_their_mean_size": 15.3}, "PBEsol against r²SCAN+rVV10": {"on_each_member's_sign": {"agree": 6, "disagree": 0, "too_close_to_tell": 1}, "on_each_pair's_order": {"agree": 17, "disagree": 0, "too_close_to_tell": 4}, "mean_difference": 0.0224, "mean_absolute_difference_as_percent_of_the_mean_size": 16.4, "mean_absolute_difference_in_changes_between_members_as_percent_of_their_mean_size": 23.6}, "LDA against r²SCAN+rVV10": {"on_each_member's_sign": {"agree": 6, "disagree": 0, "too_close_to_tell": 1}, "on_each_pair's_order": {"agree": 18, "disagree": 0, "too_close_to_tell": 3}, "mean_difference": 0.00557, "mean_absolute_difference_as_percent_of_the_mean_size": 12.4, "mean_absolute_difference_in_changes_between_members_as_percent_of_their_mean_size": 19.4}, "one-shot HSE06 against r²SCAN+rVV10": {"on_each_member's_sign": {"agree": 6, "disagree": 0, "too_close_to_tell": 1}, "on_each_pair's_order": {"agree": 16, "disagree": 1, "too_close_to_tell": 4}, "mean_difference": -0.006, "mean_absolute_difference_as_percent_of_the_mean_size": 27.5, "mean_absolute_difference_in_changes_between_members_as_percent_of_their_mean_size": 40.2}}}, {"quantity": "the segregation energy from the second to the top layer, in eV for each atom of the first-named dopant", "methods_and_checks": ["Single points, in VASP unless another code is named, on r²SCAN+rVV10 structures that the learned potential PET-MAD searched, at 0 K with static nuclei. One-shot HSE06 is HSE06's energy and levels on r²SCAN+rVV10's orbitals, without self-consistency. Each member is in the lowest form that was found to keep its phase and its dopants' depth, and their sites in those needn't be alike. r²SCAN+rVV10's segregation energies, against 4 estimated from annealed surfaces (Y in ZrO2 and Al2O3, Ca in MgO and Mg in Al2O3): 143% off on average (our mark is 50%), and 3 are too large in size; 4 of 4 have the right sign. This missed our marks. Their trends across dopants, and the solution energies, are unchecked. A search with twice the effort, from another seed, found a lower form, by over 0.05 eV a cell, in 3 of 35 of the dopants' depths that keep their phase. The largest gain was 1.05 eV a cell, or 70% of their mean solution energy."], "members": [{"member": "antipolar orthorhombic (Pbca), (001)", "note": "Its record lists doubts. Both faces are grooved, as each outer plane has only half of its cations, in ridges. The layers here are equal groups of cations in order of height, so the top one is the ridge and half of the plane under it, and the second has the rest of that plane and half of the next. The middle has that one's other half, so a dopant there can lie as near a face as one in the second layer. Depths count from halfway up the ridge.", "r²SCAN+rVV10": -0.842, "r²SCAN": -0.832, "PBEsol": -0.814, "LDA": -0.838, "one-shot HSE06": -0.729}, {"member": "monoclinic (P2₁/c), (-111)", "r²SCAN+rVV10": -0.283, "r²SCAN": -0.283, "PBEsol": -0.259, "LDA": -0.239, "one-shot HSE06": -0.308}, {"member": "monoclinic (P2₁/c), (001)", "note": "Its record lists doubts.", "r²SCAN+rVV10": -0.775, "r²SCAN": -0.765, "PBEsol": -0.846, "LDA": -0.89, "one-shot HSE06": -0.859}, {"member": "monoclinic (P2₁/c), (111)", "r²SCAN+rVV10": -0.168, "r²SCAN": -0.18, "PBEsol": -0.192, "LDA": -0.165, "one-shot HSE06": -0.237}, {"member": "polar orthorhombic (Pca2₁), (010)", "r²SCAN+rVV10": -0.32, "r²SCAN": -0.317, "PBEsol": -0.342, "LDA": -0.347, "one-shot HSE06": -0.327}, {"member": "polar orthorhombic (Pca2₁), (100)", "note": "Its record lists doubts.", "r²SCAN+rVV10": -0.67, "r²SCAN": -0.637, "PBEsol": -0.797, "LDA": -0.916, "one-shot HSE06": -0.699}, {"member": "tetragonal (P4₂/nmc), (101)", "note": "The film leaves its phase with the dopants in the top layer, so no value here counts from that. The undoped film may have such a lower form too, whether or not its own record has found one, so this doesn't show that the dopants cause it."}], "agreement": {"margin": 0.03, "all methods": {"on_each_member's_sign": {"agree": 6, "disagree": 0}, "on_each_pair's_order": {"agree": 11, "disagree": 2, "too_close_to_tell": 2}}, "r²SCAN against r²SCAN+rVV10": {"on_each_member's_sign": {"agree": 6, "disagree": 0}, "on_each_pair's_order": {"agree": 15, "disagree": 0}, "mean_difference": 0.00733, "mean_absolute_difference_as_percent_of_the_mean_size": 2.2, "mean_absolute_difference_in_changes_between_members_as_percent_of_their_mean_size": 5.0}, "PBEsol against r²SCAN+rVV10": {"on_each_member's_sign": {"agree": 6, "disagree": 0}, "on_each_pair's_order": {"agree": 13, "disagree": 1, "too_close_to_tell": 1}, "mean_difference": -0.032, "mean_absolute_difference_as_percent_of_the_mean_size": 9.7, "mean_absolute_difference_in_changes_between_members_as_percent_of_their_mean_size": 20.4}, "LDA against r²SCAN+rVV10": {"on_each_member's_sign": {"agree": 6, "disagree": 0}, "on_each_pair's_order": {"agree": 12, "disagree": 2, "too_close_to_tell": 1}, "mean_difference": -0.0562, "mean_absolute_difference_as_percent_of_the_mean_size": 14.4, "mean_absolute_difference_in_changes_between_members_as_percent_of_their_mean_size": 35.4}, "one-shot HSE06 against r²SCAN+rVV10": {"on_each_member's_sign": {"agree": 6, "disagree": 0}, "on_each_pair's_order": {"agree": 12, "disagree": 1, "too_close_to_tell": 2}, "mean_difference": -0.0168, "mean_absolute_difference_as_percent_of_the_mean_size": 10.7, "mean_absolute_difference_in_changes_between_members_as_percent_of_their_mean_size": 22.6}}}, {"quantity": "the solution energy in the middle, against the dopants' and the host's own compounds, in eV for each atom of the first-named dopant", "methods_and_checks": ["Single points, in VASP unless another code is named, on r²SCAN+rVV10 structures that the learned potential PET-MAD searched, at 0 K with static nuclei. One-shot HSE06 is HSE06's energy and levels on r²SCAN+rVV10's orbitals, without self-consistency. Each member is in the lowest form that was found to keep its phase and its dopants' depth, and their sites in those needn't be alike. r²SCAN+rVV10's segregation energies, against 4 estimated from annealed surfaces (Y in ZrO2 and Al2O3, Ca in MgO and Mg in Al2O3): 143% off on average (our mark is 50%), and 3 are too large in size; 4 of 4 have the right sign. This missed our marks. Their trends across dopants, and the solution energies, are unchecked. A search with twice the effort, from another seed, found a lower form, by over 0.05 eV a cell, in 3 of 35 of the dopants' depths that keep their phase. The largest gain was 1.05 eV a cell, or 70% of their mean solution energy."], "members": [{"member": "antipolar orthorhombic (Pbca), (001)", "note": "Its record lists doubts. Both faces are grooved, as each outer plane has only half of its cations, in ridges. The layers here are equal groups of cations in order of height, so the top one is the ridge and half of the plane under it, and the second has the rest of that plane and half of the next. The middle has that one's other half, so a dopant there can lie as near a face as one in the second layer. Depths count from halfway up the ridge.", "r²SCAN+rVV10": 0.336, "r²SCAN": 0.332, "PBEsol": 0.287, "LDA": 0.35, "one-shot HSE06": 0.397}, {"member": "monoclinic (P2₁/c), (-111)", "r²SCAN+rVV10": 0.326, "r²SCAN": 0.314, "PBEsol": 0.28, "LDA": 0.34, "one-shot HSE06": 0.372}, {"member": "monoclinic (P2₁/c), (001)", "note": "Its record lists doubts.", "r²SCAN+rVV10": 0.283, "r²SCAN": 0.275, "PBEsol": 0.251, "LDA": 0.315, "one-shot HSE06": 0.328}, {"member": "monoclinic (P2₁/c), (111)", "r²SCAN+rVV10": 0.289, "r²SCAN": 0.296, "PBEsol": 0.247, "LDA": 0.26, "one-shot HSE06": 0.356}, {"member": "polar orthorhombic (Pca2₁), (001), with 2 × (OH⁻ added on the polarisation's positive face and H⁺ added on its negative one)", "note": "Its top is the polarisation's negative face.", "r²SCAN+rVV10": 0.23, "r²SCAN": 0.231, "PBEsol": 0.197, "LDA": 0.232, "one-shot HSE06": 0.298}, {"member": "polar orthorhombic (Pca2₁), (010)", "r²SCAN+rVV10": 0.118, "r²SCAN": 0.091, "PBEsol": 0.087, "LDA": 0.127, "one-shot HSE06": 0.091}, {"member": "polar orthorhombic (Pca2₁), (100)", "note": "Its record lists doubts.", "r²SCAN+rVV10": 0.13, "r²SCAN": 0.071, "PBEsol": 0.111, "LDA": 0.226, "one-shot HSE06": 0.058}, {"member": "polar orthorhombic (Pca2₁), (111), with 1 × (OH⁻ added on the polarisation's positive face and H⁺ added on its negative one)", "note": "Its top is the polarisation's negative face.", "r²SCAN+rVV10": 0.396, "r²SCAN": 0.398, "PBEsol": 0.348, "LDA": 0.365, "one-shot HSE06": 0.461}, {"member": "tetragonal (P4₂/nmc), (101)", "note": "The film leaves its phase with the dopants in the top layer, so no value here counts from that. The undoped film may have such a lower form too, whether or not its own record has found one, so this doesn't show that the dopants cause it.", "r²SCAN+rVV10": 0.189, "r²SCAN": 0.182, "PBEsol": 0.163, "LDA": 0.193, "one-shot HSE06": 0.242}], "agreement": {"margin": 0.03, "all methods": {"on_each_member's_sign": {"agree": 9, "disagree": 0}, "on_each_pair's_order": {"agree": 25, "disagree": 2, "too_close_to_tell": 9}}, "r²SCAN against r²SCAN+rVV10": {"on_each_member's_sign": {"agree": 9, "disagree": 0}, "on_each_pair's_order": {"agree": 32, "disagree": 0, "too_close_to_tell": 4}, "mean_difference": -0.0119, "mean_absolute_difference_as_percent_of_the_mean_size": 5.5, "mean_absolute_difference_in_changes_between_members_as_percent_of_their_mean_size": 18.5}, "PBEsol against r²SCAN+rVV10": {"on_each_member's_sign": {"agree": 9, "disagree": 0}, "on_each_pair's_order": {"agree": 32, "disagree": 0, "too_close_to_tell": 4}, "mean_difference": -0.0362, "mean_absolute_difference_as_percent_of_the_mean_size": 14.2, "mean_absolute_difference_in_changes_between_members_as_percent_of_their_mean_size": 11.0}, "LDA against r²SCAN+rVV10": {"on_each_member's_sign": {"agree": 9, "disagree": 0}, "on_each_pair's_order": {"agree": 27, "disagree": 1, "too_close_to_tell": 8}, "mean_difference": 0.0123, "mean_absolute_difference_as_percent_of_the_mean_size": 10.1, "mean_absolute_difference_in_changes_between_members_as_percent_of_their_mean_size": 35.1}, "one-shot HSE06 against r²SCAN+rVV10": {"on_each_member's_sign": {"agree": 9, "disagree": 0}, "on_each_pair's_order": {"agree": 31, "disagree": 0, "too_close_to_tell": 5}, "mean_difference": 0.034, "mean_absolute_difference_as_percent_of_the_mean_size": 21.9, "mean_absolute_difference_in_changes_between_members_as_percent_of_their_mean_size": 43.5}}}, {"quantity": "the solution energy in the top layer, against the dopants' and the host's own compounds, in eV for each atom of the first-named dopant", "methods_and_checks": ["Single points, in VASP unless another code is named, on r²SCAN+rVV10 structures that the learned potential PET-MAD searched, at 0 K with static nuclei. One-shot HSE06 is HSE06's energy and levels on r²SCAN+rVV10's orbitals, without self-consistency. Each member is in the lowest form that was found to keep its phase and its dopants' depth, and their sites in those needn't be alike. r²SCAN+rVV10's segregation energies, against 4 estimated from annealed surfaces (Y in ZrO2 and Al2O3, Ca in MgO and Mg in Al2O3): 143% off on average (our mark is 50%), and 3 are too large in size; 4 of 4 have the right sign. This missed our marks. Their trends across dopants, and the solution energies, are unchecked. A search with twice the effort, from another seed, found a lower form, by over 0.05 eV a cell, in 3 of 35 of the dopants' depths that keep their phase. The largest gain was 1.05 eV a cell, or 70% of their mean solution energy."], "members": [{"member": "antipolar orthorhombic (Pbca), (001)", "note": "Its record lists doubts. Both faces are grooved, as each outer plane has only half of its cations, in ridges. The layers here are equal groups of cations in order of height, so the top one is the ridge and half of the plane under it, and the second has the rest of that plane and half of the next. The middle has that one's other half, so a dopant there can lie as near a face as one in the second layer. Depths count from halfway up the ridge.", "r²SCAN+rVV10": -0.761, "r²SCAN": -0.715, "PBEsol": -0.695, "LDA": -0.724, "one-shot HSE06": -0.669}, {"member": "monoclinic (P2₁/c), (-111)", "r²SCAN+rVV10": 0.052, "r²SCAN": 0.056, "PBEsol": 0.038, "LDA": 0.097, "one-shot HSE06": 0.099}, {"member": "monoclinic (P2₁/c), (001)", "note": "Its record lists doubts.", "r²SCAN+rVV10": -0.641, "r²SCAN": -0.643, "PBEsol": -0.733, "LDA": -0.708, "one-shot HSE06": -0.701}, {"member": "monoclinic (P2₁/c), (111)", "r²SCAN+rVV10": -0.012, "r²SCAN": -0.017, "PBEsol": -0.074, "LDA": -0.043, "one-shot HSE06": -0.027}, {"member": "polar orthorhombic (Pca2₁), (001), with 2 × (OH⁻ added on the polarisation's positive face and H⁺ added on its negative one)", "note": "Its top is the polarisation's negative face.", "r²SCAN+rVV10": -0.401, "r²SCAN": -0.399, "PBEsol": -0.401, "LDA": -0.361, "one-shot HSE06": -0.398}, {"member": "polar orthorhombic (Pca2₁), (010)", "r²SCAN+rVV10": -0.663, "r²SCAN": -0.659, "PBEsol": -0.661, "LDA": -0.624, "one-shot HSE06": -0.636}, {"member": "polar orthorhombic (Pca2₁), (100)", "note": "Its record lists doubts.", "r²SCAN+rVV10": -0.668, "r²SCAN": -0.671, "PBEsol": -0.805, "LDA": -0.827, "one-shot HSE06": -0.713}, {"member": "polar orthorhombic (Pca2₁), (111), with 1 × (OH⁻ added on the polarisation's positive face and H⁺ added on its negative one)", "note": "Its top is the polarisation's negative face.", "r²SCAN+rVV10": 0.104, "r²SCAN": 0.108, "PBEsol": 0.081, "LDA": 0.129, "one-shot HSE06": 0.177}, {"member": "tetragonal (P4₂/nmc), (101)", "note": "The film leaves its phase with the dopants in the top layer, so no value here counts from that. The undoped film may have such a lower form too, whether or not its own record has found one, so this doesn't show that the dopants cause it."}], "agreement": {"margin": 0.03, "all methods": {"on_each_member's_sign": {"agree": 7, "disagree": 0, "too_close_to_tell": 1}, "on_each_pair's_order": {"agree": 23, "disagree": 2, "too_close_to_tell": 3}}, "r²SCAN against r²SCAN+rVV10": {"on_each_member's_sign": {"agree": 7, "disagree": 0, "too_close_to_tell": 1}, "on_each_pair's_order": {"agree": 25, "disagree": 0, "too_close_to_tell": 3}, "mean_difference": 0.00625, "mean_absolute_difference_as_percent_of_the_mean_size": 2.1, "mean_absolute_difference_in_changes_between_members_as_percent_of_their_mean_size": 3.5}, "PBEsol against r²SCAN+rVV10": {"on_each_member's_sign": {"agree": 7, "disagree": 0, "too_close_to_tell": 1}, "on_each_pair's_order": {"agree": 23, "disagree": 2, "too_close_to_tell": 3}, "mean_difference": -0.0325, "mean_absolute_difference_as_percent_of_the_mean_size": 12.0, "mean_absolute_difference_in_changes_between_members_as_percent_of_their_mean_size": 17.6}, "LDA against r²SCAN+rVV10": {"on_each_member's_sign": {"agree": 7, "disagree": 0, "too_close_to_tell": 1}, "on_each_pair's_order": {"agree": 23, "disagree": 1, "too_close_to_tell": 4}, "mean_difference": -0.00887, "mean_absolute_difference_as_percent_of_the_mean_size": 13.4, "mean_absolute_difference_in_changes_between_members_as_percent_of_their_mean_size": 18.4}, "one-shot HSE06 against r²SCAN+rVV10": {"on_each_member's_sign": {"agree": 7, "disagree": 0, "too_close_to_tell": 1}, "on_each_pair's_order": {"agree": 23, "disagree": 2, "too_close_to_tell": 3}, "mean_difference": 0.0153, "mean_absolute_difference_as_percent_of_the_mean_size": 11.0, "mean_absolute_difference_in_changes_between_members_as_percent_of_their_mean_size": 15.7}}}, {"quantity": "the change in the top's vacuum level over the bottom's, with the dopants in the top layer, in eV", "methods_and_checks": [{"for": ["antipolar orthorhombic (Pbca), (001)", "monoclinic (P2₁/c), (-111)", "monoclinic (P2₁/c), (001)", "monoclinic (P2₁/c), (111)", "polar orthorhombic (Pca2₁), (010)", "polar orthorhombic (Pca2₁), (100)", "tetragonal (P4₂/nmc), (101)"], "about": "Single points, in VASP unless another code is named, on r²SCAN+rVV10 structures that the learned potential PET-MAD searched, at 0 K with static nuclei. One-shot HSE06 is HSE06's energy and levels on r²SCAN+rVV10's orbitals, without self-consistency. Each member is in the lowest form that was found to keep its phase and its dopants' depth, and their sites in those needn't be alike. It hasn't been checked against measurements. A search with twice the effort, from another seed, found a lower form, by over 0.05 eV a cell, in 3 of 35 of the dopants' depths that keep their phase. The largest gain was 1.05 eV a cell, or 70% of their mean solution energy. A doped film often has several nearly tied forms, and which is lowest can change the vacuum's step by 1 eV, or as much as its whole size."}, {"for": ["polar orthorhombic (Pca2₁), (001), with 2 × (OH⁻ added on the polarisation's positive face and H⁺ added on its negative one)", "polar orthorhombic (Pca2₁), (111), with 1 × (OH⁻ added on the polarisation's positive face and H⁺ added on its negative one)"], "about": "Single points, in VASP unless another code is named, on r²SCAN+rVV10 structures that the learned potential PET-MAD searched, at 0 K with static nuclei. One-shot HSE06 is HSE06's energy and levels on r²SCAN+rVV10's orbitals, without self-consistency. Each member is in the lowest form that was found to keep its phase and its dopants' depth, and their sites in those needn't be alike. It hasn't been checked against measurements. A search with twice the effort, from another seed, found a lower form, by over 0.05 eV a cell, in 3 of 35 of the dopants' depths that keep their phase. The largest gain was 1.05 eV a cell, or 70% of their mean solution energy. With hydrogen on the faces, the levels depend on which of several nearly tied arrangements is lowest. In 33 of our first 94 watered films with several forms, those within 0.1 eV of each other differed by over 0.5 eV in the vacuum's step, and by up to 1.9 eV, or 30% of an ionisation energy. A doped film often has several nearly tied forms, and which is lowest can change the vacuum's step by 1 eV, or as much as its whole size."}], "members": [{"member": "antipolar orthorhombic (Pbca), (001)", "note": "Its record lists doubts. Both faces are grooved, as each outer plane has only half of its cations, in ridges. The layers here are equal groups of cations in order of height, so the top one is the ridge and half of the plane under it, and the second has the rest of that plane and half of the next. The middle has that one's other half, so a dopant there can lie as near a face as one in the second layer. Depths count from halfway up the ridge.", "r²SCAN+rVV10": -0.55, "r²SCAN": -0.55, "LDA": -0.5}, {"member": "monoclinic (P2₁/c), (-111)", "r²SCAN+rVV10": 0.15, "r²SCAN": 0.15, "PBEsol": 0.14, "LDA": 0.14}, {"member": "monoclinic (P2₁/c), (001)", "note": "Its record lists doubts. "}, {"member": "monoclinic (P2₁/c), (111)", "r²SCAN+rVV10": 0.25, "r²SCAN": 0.26, "PBEsol": 0.23, "LDA": 0.23}, {"member": "polar orthorhombic (Pca2₁), (001), with 2 × (OH⁻ added on the polarisation's positive face and H⁺ added on its negative one)", "note": "Its top is the polarisation's negative face.", "r²SCAN+rVV10": 0.02, "r²SCAN": 0.02, "PBEsol": 0.02, "LDA": 0.02}, {"member": "polar orthorhombic (Pca2₁), (010)", "r²SCAN+rVV10": -0.2, "r²SCAN": -0.2, "PBEsol": -0.19, "LDA": -0.18}, {"member": "polar orthorhombic (Pca2₁), (100)", "note": "Its record lists doubts.", "r²SCAN+rVV10": 0.82, "r²SCAN": 0.83, "PBEsol": 0.74, "LDA": 0.74}, {"member": "polar orthorhombic (Pca2₁), (111), with 1 × (OH⁻ added on the polarisation's positive face and H⁺ added on its negative one)", "note": "Its top is the polarisation's negative face.", "r²SCAN+rVV10": 0.11, "r²SCAN": 0.11, "PBEsol": 0.1, "LDA": 0.1}, {"member": "tetragonal (P4₂/nmc), (101)", "note": "The film leaves its phase with the dopants in the top layer, so no value here counts from that. The undoped film may have such a lower form too, whether or not its own record has found one, so this doesn't show that the dopants cause it."}]}, {"quantity": "the segregation energy from the middle to the bottom layer, in eV for each atom of the first-named dopant", "methods_and_checks": ["Single points, in VASP unless another code is named, on r²SCAN+rVV10 structures that the learned potential PET-MAD searched, at 0 K with static nuclei. One-shot HSE06 is HSE06's energy and levels on r²SCAN+rVV10's orbitals, without self-consistency. Each member is in the lowest form that was found to keep its phase and its dopants' depth, and their sites in those needn't be alike. r²SCAN+rVV10's segregation energies, against 4 estimated from annealed surfaces (Y in ZrO2 and Al2O3, Ca in MgO and Mg in Al2O3): 143% off on average (our mark is 50%), and 3 are too large in size; 4 of 4 have the right sign. This missed our marks. Their trends across dopants, and the solution energies, are unchecked. A search with twice the effort, from another seed, found a lower form, by over 0.05 eV a cell, in 3 of 35 of the dopants' depths that keep their phase. The largest gain was 1.05 eV a cell, or 70% of their mean solution energy."], "members": [{"member": "polar orthorhombic (Pca2₁), (001), with 2 × (OH⁻ added on the polarisation's positive face and H⁺ added on its negative one)", "note": "Its top is the polarisation's negative face.", "r²SCAN+rVV10": -0.989, "r²SCAN": -0.971, "PBEsol": -0.931, "LDA": -0.972, "one-shot HSE06": -0.995}, {"member": "polar orthorhombic (Pca2₁), (111), with 1 × (OH⁻ added on the polarisation's positive face and H⁺ added on its negative one)", "note": "Its top is the polarisation's negative face.", "r²SCAN+rVV10": -0.395, "r²SCAN": -0.382, "PBEsol": -0.354, "LDA": -0.35, "one-shot HSE06": -0.395}], "agreement": {"margin": 0.03, "all methods": {"on_each_member's_sign": {"agree": 2, "disagree": 0}, "on_each_pair's_order": {"agree": 1, "disagree": 0}}, "r²SCAN against r²SCAN+rVV10": {"on_each_member's_sign": {"agree": 2, "disagree": 0}, "on_each_pair's_order": {"agree": 1, "disagree": 0}, "mean_difference": 0.0155, "mean_absolute_difference_as_percent_of_the_mean_size": 2.2, "mean_absolute_difference_in_changes_between_members_as_percent_of_their_mean_size": 0.8}, "PBEsol against r²SCAN+rVV10": {"on_each_member's_sign": {"agree": 2, "disagree": 0}, "on_each_pair's_order": {"agree": 1, "disagree": 0}, "mean_difference": 0.0495, "mean_absolute_difference_as_percent_of_the_mean_size": 7.2, "mean_absolute_difference_in_changes_between_members_as_percent_of_their_mean_size": 2.9}, "LDA against r²SCAN+rVV10": {"on_each_member's_sign": {"agree": 2, "disagree": 0}, "on_each_pair's_order": {"agree": 1, "disagree": 0}, "mean_difference": 0.031, "mean_absolute_difference_as_percent_of_the_mean_size": 4.5, "mean_absolute_difference_in_changes_between_members_as_percent_of_their_mean_size": 4.7}, "one-shot HSE06 against r²SCAN+rVV10": {"on_each_member's_sign": {"agree": 2, "disagree": 0}, "on_each_pair's_order": {"agree": 1, "disagree": 0}, "mean_difference": -0.003, "mean_absolute_difference_as_percent_of_the_mean_size": 0.4, "mean_absolute_difference_in_changes_between_members_as_percent_of_their_mean_size": 1.0}}}]}